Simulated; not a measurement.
{"step": "CH3CH* → CH3* + CH*", "face": "η₂-CuAl(001)", "about": "Part of a network of reactions for the thermal atomic layer deposition of CuAl on itself. The slab was cut from the crystal at rev-vdW-DF2's lattice (a = 12.064, b = 4.085, c = 6.914 Å), and is 11.3 Å thick, with its lowest 70% of atoms held and Al and Cu outermost. That cell is monoclinic, with β = 124.9°. In rev-vdW-DF2 it had the lowest surface energy of 43 endings of 6 low-index faces that aren't polar, each in its smallest cell, at chemical potentials midway between those of the film's equilibria with its two neighbouring solids. In rev-vdW-DF2's tests of this slab with Cl, CO and an adatom, a finer k-mesh than the energies' moved an energy of adsorption by up to 0.02 eV (1.6%), a wider cell (where the site was the same) by 0.01 eV (1.1%), and more held layers by 0.05 eV (3.6%), where the percentages are of those energies' mean size. The film is taken to be this form of the crystal, though it may grow in another, or be amorphous.", "method": "Plane-wave PAW DFT in our DFT code. rev-vdW-DF2 made the structures and vibrations, from starts that learned potentials proposed, and r²SCAN+rVV10, optB88-vdW and RPBE are single points on those structures. optB88-vdW is close kin to rev-vdW-DF2, so their agreement shows little, and RPBE has no dispersion, so it binds large fragments too weakly. A star marks what is adsorbed. Each fragment is alone in its cell on a clean face, where a film that grows is crowded and rough. Energies are electronic, with no zero-point energy unless they say so. The slab is Al60Cu55, with its lowest 80 atoms held, in a cell of 1.23 nm² by 27.5 Å, with a dipole correction. Its k-mesh is 2×2 shifted for structures and 3×3 shifted for energies, which are extrapolated from a Gaussian smearing of 0.2 eV. Each energy had a search for lower electronic states. rev-vdW-DF2's also tested for a magnet, and the other methods have spin only where it found one. Wavenumbers are with the slab held still, so by the reduced mass the stretch of a bond to one of its atoms is too low, by up to about half where that atom is much the lighter. Reactants and products are each at their lowest found, and apart, from runs that aren't among those timed here. Atoms count as bonded within 1.22 times the sum of their covalent radii plus 0.1 Å, and hollows of different stacking aren't told apart.", "search": "The learned potential PET-MAD began 18 scans and 40 guesses with the bonds half made, and refined the lowest, which it also tried at 24 other places. Another learned potential climbed from 32 copies of the lowest tops. DFT tried 3 of the lowest paths, and a lower one may exist. Moves between sites and conformers are taken to be faster than the step. One calculator jumped between all these structures, which is the likely cause of any warning on its trajectory's energy.", "known_errors": ["Against 15 barriers of small molecules on Ru, Rh, Ir and NiAl, derived from measurements (three are those of functionals that match molecular beams, one of them RPBE), the mean absolute error was 0.41 eV (46% of the mean size) in rev-vdW-DF2, 0.50 (55%) in r²SCAN+rVV10, 0.35 (39%) in optB88-vdW and 0.16 (18%) in RPBE. On average rev-vdW-DF2 put the 7 from the gas 0.56 eV (77%) too low, the 5 splittings on the surface 0.29 eV (31%) too low and the 3 recombinations 0.28 eV (22%) too high. In rev-vdW-DF2, 29 differences between them of over 0.2 eV (0.87 on average) were 58% off, and 86% had the right sign. So rev-vdW-DF2 missed our pass mark (0.2 eV and 25%, with differences under 50% off and 85% right in sign). RPBE met it. Trends between faces are barely tested. No measured case had a halogen, a precursor or a large ligand, or was on Mo or a silicide.", "A random 162 steps were searched again on PET-MAD alone, about three times as hard and from another seed. In rev-vdW-DF2 its top was over 0.1 eV lower (about 14% of a typical barrier) in 24, and that much higher in 11. Only 10 of the lower ones were converged saddles that lead to the products, and those were at most 0.5 eV lower.", "As a test of the program alone, VASP made r²SCAN+rVV10 single points on the same structures for 1099 steps of smaller fragments without spin. Its barriers differed from our DFT code's by a mean 0.004 eV (0.6% of their mean size), and by at most 0.03."], "outcome": "The top is a saddle that was converged on DFT's forces, with a negative curvature along its mode. DFT relaxations from its two sides gave the structures before and after it. Those could stop at 0.05 eV/Å, so either may be a shelf and no true minimum.", "top_above_the_reactants_eV": {"rev-vdW-DF2": 2.06, "r²SCAN+rVV10": 1.91, "optB88-vdW": 2.14, "RPBE": 2.16, "range": "0.25 eV, 12% of their mean size (0.23 eV without RPBE)"}, "reaction_energy_eV": {"rev-vdW-DF2": -0.01, "r²SCAN+rVV10": -0.22, "optB88-vdW": -0.02, "RPBE": 0.0, "range": "0.22 eV, of values near zero (0.21 eV without RPBE)", "signs": "too near zero to tell"}, "rates": {"about": "By transition-state theory, at kT/h over the highest in free energy of the top and the two sides, with no tunnelling, diffusion or count of equivalent paths. Where two fragments meet, a constant is per site, and is to be multiplied by both coverages. The adsorbate's atoms vibrate harmonically on a rigid slab, with imaginary modes and those under 50 cm⁻¹ raised to that, which understates the entropy of what is loosely bound.", "°C": [200, 300, 400], "forward": {"rev-vdW-DF2_zero_point_change_to_the_top_eV": -0.08, "rev-vdW-DF2_prefactor_over_the_top_at_300_°C_per_s": "8.1e+12", "log10_rate_constant_per_s": {"rev-vdW-DF2": [-8.3, -4.5, -1.9], "r²SCAN+rVV10": [-6.6, -3.2, -0.7], "optB88-vdW": [-9.1, -5.2, -2.4], "RPBE": [-9.3, -5.4, -2.6], "range": [2.7, 2.2, 1.9], "range_without_RPBE": [2.5, 2.0, 1.7]}}, "backward": {"rev-vdW-DF2_zero_point_change_to_the_top_eV": 0.02, "rev-vdW-DF2_prefactor_over_the_top_at_300_°C_per_s": "2.1e+12", "log10_rate_constant_per_s": {"rev-vdW-DF2": [-9.9, -6.1, -3.3], "r²SCAN+rVV10": [-10.5, -6.5, -3.7], "optB88-vdW": [-10.8, -6.8, -3.9], "RPBE": [-10.9, -6.8, -4.0], "range": [1.0, 0.7, 0.7], "range_without_RPBE": [0.9, 0.7, 0.6]}}}, "in_rev-vdW-DF2": {"apart": {"CH3CH*": "C to 2 Al", "CH3*": "C to 1 Al", "CH*": "C to 2 Al and 2 Cu"}, "along_the_path": {"before": {"eV_against_the_top_on_the_structures_mesh": -1.21, "parting_C1–C3_Å": 1.54, "bonded": "C to 2 Al and 1 Cu"}, "top": {"eV_against_the_top_on_the_structures_mesh": 0.0, "parting_C1–C3_Å": 2.12, "bonded": "C to 2 Al and 1 Cu; C to 1 Cu"}, "after": {"eV_against_the_top_on_the_structures_mesh": -1.98, "parting_C1–C3_Å": 4.78, "bonded": "C to 2 Al and 2 Cu; C to 1 Al"}}, "at_the_top": {"bonds_to_the_slab_Å": {"C1–Al(s)": [1.99, 2.0], "C1–Cu(s)": [2.04], "C3–Cu(s)": [2.19]}, "own_bonds_Å": {"C1–H2": 1.09, "C3–H4": 1.1, "C3–H5": 1.09, "C3–H6": 1.09}, "bader_charge_e": -1.5, "bader_charges_e": {"C1": -1.45, "H2": 0.06, "C3": -0.16, "H4": 0.01, "H5": 0.02, "H6": 0.02}, "work_function_eV": {"clean": 4.09, "with_it": 3.85}, "d_band_centre_of_the_bonded_atoms_when_clean_eV": -3.45, "largest_move_of_a_slab_atom_Å": 0.28, "wavenumbers_cm-1": "469i 102 190 215 314 453 495 644 691 772 976 1116 1396 1402 2957 3037 3053 3096", "structure_Å": "C1 0.00 0.00 1.14; H2 -0.45 0.27 2.10; C3 1.41 -0.97 2.41; H4 2.33 -1.56 2.32; H5 1.61 -0.06 2.97; H6 0.62 -1.58 2.86; Al(s) -1.02 -1.21 -0.05; Cu(s) 1.58 -0.91 0.23; Al(s) 0.61 1.54 0.02"}}, "run_times": ["a search for a fragment's poses with the learned potential PET-MAD (121 atoms): 328 s on 16 vCPUs (AMD EPYC).", "a search for a step's saddles with the learned potential PET-MAD (121 atoms): 1,953 s on 16 vCPUs (AMD EPYC).", "rev-vdW-DF2 search for a saddle and its ends in our DFT code, with the learned potential PET-MAD choosing the steps (121 atoms): 972 s on 16 vCPUs (Intel Xeon).", "rev-vdW-DF2 relaxation of a slab in our DFT code (115 atoms): 109 s on 16 vCPUs (Intel Xeon).", "rev-vdW-DF2 single point on a slab in our DFT code, with a search for lower electronic states, 3 runs (115 to 121 atoms): 61 to 930 s each on 16 vCPUs (Intel Xeon).", "r²SCAN+rVV10 single point on a slab in our DFT code, with a search for lower electronic states, 2 runs (115 to 121 atoms): 171 to 535 s each on 16 vCPUs (AMD EPYC, Intel Xeon).", "optB88-vdW single point on a slab in our DFT code, with a search for lower electronic states, 2 runs (115 to 121 atoms): 192 to 266 s each on 16 vCPUs (Intel Xeon).", "RPBE single point on a slab in our DFT code, with a search for lower electronic states, 2 runs (115 to 121 atoms): 43 to 131 s each on 16 vCPUs (AMD EPYC, Intel Xeon).", "searches for saddles and their ends with a learned potential, and not DFT (121 atoms): 10 s on one shared H100.", "rev-vdW-DF2 force constants of an adsorbate by finite differences in our DFT code (121 atoms): 1,164 s on 16 vCPUs (Intel Xeon)."]}